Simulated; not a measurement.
{"formula": "IrPtZn2", "space_group": "P4/mmm", "property": "optical response and colour of a metal", "method": {"name": "r²SCAN", "program": "dft", "known_error": "In our tests on 21 metals, its reflectance near 633 nm missed the measured one by 4 percentage points in the median, but by 19 to 28 in copper, TiN and AuAl₂, and in an earlier test by 38 in VN."}, "notes": ["The spectrum is that of independent particles, without local fields or spin–orbit coupling. The free electrons' damping isn't calculated, but taken as 0.1 eV. The transitions between bands are smeared by 0.1 eV, and their lifetimes, which would smooth peaks and dips, are left out.", "A reflectance is a flat surface's at normal incidence, and the colour is that of its mirror reflection in daylight. They and ε are means over polarisations. The film is free-standing and has that mean ε, and the sunlight is AM1.5G. The sphere is far smaller than the wavelength, and a value for a range is a mean over photon energy.", "The lowest plasmon is taken as the first energy at which ε₁ rises through zero with an ε₂ under 2, or under 5 if that zero is sharp. The strongest peak of energy loss can lie far higher. Over 8 eV ε₁ often grazes zero, so the plasmon can be many eV wide, and another zero could have counted. Its energy hasn't been tested against measurement."], "values": {"unscreened_plasma_energy_of_free_electrons_eV": 5.97, "least_unscreened_plasma_energy_over_polarisations_eV": 5.7, "polarisation_of_plasmon_and_onset": "none, as they are those of the mean ε", "lowest_plasmon_eV": 19.75, "interband_onset_eV": null, "reflectance_percent": {"450 nm": 53, "550 nm": 56, "633 nm": 59, "650 nm": 59}, "permittivity_at_633_nm": {"ε1": -5.5, "ε2": 19}, "interband_ε2": {"0.5 eV": 35, "0.75 eV": 31, "1 eV": 26, "1.25 eV": 24, "1.5 eV": 26, "2 eV": 18, "3 eV": 9.7, "5 eV": 6.2}, "plasmonic_quality_−ε1/ε2_at_633_nm": 0.29, "colour_CIELAB": {"L*": 80, "a*": 0, "b*": 4, "C*": 4}, "sunlight_absorbed_by_an_opaque_piece_percent": 37, "daylight_through_a_10_nm_film_percent": 26, "width_of_hyperbolic_range_eV": 0.0, "absorption_of_a_small_sphere_in_water_um2_per_um3": {"400 to 700 nm": 19, "700 to 1350 nm": 5.3}, "mean_interband_ε2_from_800_to_2500_nm": 28}, "structure": {"cell": {"a": 3.034, "c": 5.988}, "sites": [["Ir", "1a", 0, 0, 0], ["Pt", "1b", 0, 0, 0.5], ["Zn", "2h", 0.5, 0.5, 0.2435]], "relaxed_in": "r²SCAN", "starting_structure": "a calculated one from the Alexandria database"}, "ground_state": {"method": "r²SCAN", "program": "dft", "energy_above_hull_meV_per_atom": 21, "magnetic_order": "none"}, "notes_on_the_results": {"notes": ["The free electrons' plasma energy is 5.97 eV (6.1 across c and 5.7 along c). The mean ε₁ first rises through zero at 4.54 eV, but with an ε₂ of 6.6 that is too damped to count as a plasmon. The lowest zero that is sharp, or has little loss, is the plasmon at 19.75 eV.", "The mean ε₂ of the transitions between bands is already over 1 at 0.3 eV, the lowest energy that is looked at, so no onset is given. A clear window, in which it stays under 1 just above the plasmon, is looked for only where the plasmon lies under 5 eV.", "At 633 nm, depending on the polarisation, it reflects 60% across c and 56% along c, a contrast of 4 points.", "The absorption of a small sphere of it in water has no strong, clear peak between 0.5 and 5 eV, but rises to 57 μm² per μm³ by 5 eV. The sphere's plasmon needs ε₁ near −3.5 and a small ε₂.", "From 3.58 eV to 4.87 eV, ε₁ is negative for one polarisation and positive for another, and that is the widest of several such stretches. But to count as hyperbolic it has to be larger in size than ε₂ in both, and no such range is 0.05 eV wide. Within that stretch it comes nearest at 4.63 eV, where ε is 0.81 + 6.6i across c and −0.72 + 6.1i along c."]}, "run_times": {"this_property": ["r²SCAN single point with independent-particle optics (4 atoms, 980 k-points, 245-point k-mesh for the optics, 58 bands, k·p interpolation between the k-points): 43 s on 4 vCPUs (Intel Xeon)."]}}